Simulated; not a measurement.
{"property": "the equilibrium shape of a monolayer island, and the repulsion between steps, from series of vicinal faces", "crystal": "fcc Pt", "terrace": "(111)", "series": ["Steps on Pt(111), by the step's direction"], "method": "Plane-wave PAW DFT in VASP 6.6.1, in r²SCAN+rVV10, PBEsol, RPBE and LDA, with the dataset Pt (made for PBE), a cutoff of 400 eV and 0.3 eV of first-order Methfessel–Paxton smearing, from which the energies are extrapolated to none. In rVV10, b is 11.95. PBEsol relaxed the atoms, keeping their symmetry, until no force passed 0.009 eV/Å, with rough real-space projectors and 12 to 48 k-points in the whole zone. Each method's energy is a single point on that structure, stretched to the method's own bulk lattice, on 60 to 240 k-points in PBEsol and as dense a mesh in the others. Each slab's energy includes a small correction for the truncation of its Ewald sum. The runs have no spin. There is no spin–orbit, zero-point or thermal term. No reconstruction was tried, though some real faces and edges have one. The slabs are about 18 Å thick.", "definitions": "A step's energy is that of a vicinal face, which is a regular staircase of steps one layer high, less that of its terraces, from flat slabs, for each length of step. Where an edge can end in several ways the lowest counts. Elastic and dipolar forces between steps add a strength over the squared width to the lone step's energy. The fit takes that form. Its ± adds in quadrature its standard error, from few points, and its change when the terraces' energy comes from the two flat slabs of the nearest thicknesses in place of a line through all. It leaves out other errors that the points share. These terraces are narrow, and electronic interactions, which can have either sign, may outweigh that term, so a strength isn't resolved if it's within about three errors of zero, or if the energies change little more with the width than in the numerical checks. The ratios and the shape use each step's widest terraces, and not the fit. The shape is Wulff's construction for a large island one layer high at 0 K, from these directions alone. At real temperatures kinks round its corners.", "known_errors": "This method missed our check against eight ratios of step energies from measured island shapes, which are at finite temperature. r²SCAN+rVV10's median error was 14% (PBEsol 12%, LDA 10%, RPBE 21%), against our mark of 5%, and 15% for guessing that all steps are alike. It was within 7% on Cu(111), Cu(100), Al(111) and Pb(111), and 22% high on Pt(111). Those figures are for Al's first slabs, which were 18 Å thick. At 24 Å, with a denser k-mesh and wider smearing, r²SCAN+rVV10's ratio for Al(111) goes from 3% low to 7% low, which puts the wrong step lowest. In PBEsol tests, steps' energies on Cu(111), Cu(100), Ru(0001), Mo(110) and Ir(111) stayed within ±1.5% in slabs 16 to 24 Å thick. Al's were up to 17% higher at 18 Å than at 24 Å with a denser k-mesh and wider smearing. From 24 to 36 Å, four of Al's then stayed within ±3%. One on Ir(110) varied by ±9% from 18 to 30 Å, one on Pb(100) by ±10% from 18 to 24 Å, and one on Pb(111) by ±13% from 18 to 36 Å. On wide terraces of Cu and Ag, a k-mesh 1.7 times as dense each way moved them by 1 to 3%. So a ratio within about 5% of one isn't resolved.", "steps": {"the A step (close-packed, with a square microfacet)": {"vicinal_faces": ["(112)", "(335)", "(223)", "(557)"], "terraces'_widths_in_PBEsol_ang": [6.4, 8.8, 11.2, 13.6], "energies_meV_per_ang": {"r²SCAN+rVV10": [138.9, 131.0, 129.6, 126.2], "PBEsol": [145.1, 138.2, 136.5, 133.0], "RPBE": [101.8, 94.2, 92.7, 89.0], "LDA": [154.5, 147.3, 145.6, 142.0]}, "each_one's_largest_change_in_PBEsol_on_a_thinner_slab_or_a_coarser_k_mesh_meV_per_ang": [0.6, 6.7, 3.5, 2.8], "fitted_lone_step's_energy_meV_per_ang": {"r²SCAN+rVV10": "123.5 ± 5.0", "PBEsol": "130.7 ± 4.2", "RPBE": "86.5 ± 3.6", "LDA": "139.5 ± 4.4"}, "fitted_strength_of_repulsion_meV_ang": {"r²SCAN+rVV10": "634 ± 146", "PBEsol": "594 ± 124", "RPBE": "649 ± 121", "LDA": "610 ± 129"}, "sides_that_symmetry_makes_alike": 3, "share_of_the_island's_outline_percent": {"r²SCAN+rVV10": 24, "PBEsol": 29, "RPBE": 14, "LDA": 31}}, "the B step (close-packed, with a triangular microfacet)": {"vicinal_faces": ["(331)", "(221)", "(553)", "(775)"], "terraces'_widths_in_PBEsol_ang": [5.6, 8.0, 10.4, 15.2], "energies_meV_per_ang": {"r²SCAN+rVV10": [145.9, 119.3, 108.8, 89.3], "PBEsol": [152.1, 127.7, 118.4, 100.7], "RPBE": [103.2, 81.1, 72.0, 54.8], "LDA": [163.5, 138.2, 128.2, 110.6]}, "each_one's_largest_change_in_PBEsol_on_a_thinner_slab_or_a_coarser_k_mesh_meV_per_ang": [2.1, 3.9, 4.4, 9.7], "fitted_lone_step's_energy_meV_per_ang": {"r²SCAN+rVV10": "86.4 ± 6.8", "PBEsol": "97.9 ± 5.8", "RPBE": "52.7 ± 5.6", "LDA": "107.5 ± 5.9"}, "fitted_strength_of_repulsion_meV_ang": {"r²SCAN+rVV10": "1944 ± 291", "PBEsol": "1751 ± 254", "RPBE": "1704 ± 267", "LDA": "1795 ± 249"}, "sides_that_symmetry_makes_alike": 3, "share_of_the_island's_outline_percent": {"r²SCAN+rVV10": 76, "PBEsol": 71, "RPBE": 86, "LDA": 69}}, "the open step along [11-2]": {"vicinal_faces": ["(132)", "(243)", "(354)", "(465)"], "terraces'_widths_in_PBEsol_ang": [5.5, 8.3, 11.1, 13.8], "energies_meV_per_ang": {"r²SCAN+rVV10": [180.3, 157.0, 139.8, 135.0], "PBEsol": [186.9, 167.0, 152.1, 147.5], "RPBE": [134.2, 114.4, 100.4, 96.3], "LDA": [198.6, 178.1, 162.8, 158.2]}, "each_one's_largest_change_in_PBEsol_on_a_thinner_slab_or_a_coarser_k_mesh_meV_per_ang": [0.1, 2.2, 5.6, 6.2], "fitted_lone_step's_energy_meV_per_ang": {"r²SCAN+rVV10": "128.2 ± 6.1", "PBEsol": "141.8 ± 5.2", "RPBE": "90.5 ± 4.5", "LDA": "152.3 ± 5.5"}, "fitted_strength_of_repulsion_meV_ang": {"r²SCAN+rVV10": "1660 ± 218", "PBEsol": "1424 ± 192", "RPBE": "1431 ± 173", "LDA": "1451 ± 194"}, "sides_that_symmetry_makes_alike": 6, "share_of_the_island's_outline_percent": {"r²SCAN+rVV10": 0, "PBEsol": 0, "RPBE": 0, "LDA": 0}}}, "lowest_step": {"r²SCAN+rVV10": "the B step (close-packed, with a triangular microfacet)", "PBEsol": "the B step (close-packed, with a triangular microfacet)", "RPBE": "the B step (close-packed, with a triangular microfacet)", "LDA": "the B step (close-packed, with a triangular microfacet)"}, "ratios_of_energies_to_that_of_the B step (close-packed, with a triangular microfacet)": {"the A step (close-packed, with a square microfacet)": {"r²SCAN+rVV10": 1.41, "PBEsol": 1.32, "RPBE": 1.63, "LDA": 1.28}, "the open step along [11-2]": {"r²SCAN+rVV10": 1.51, "PBEsol": 1.46, "RPBE": 1.76, "LDA": 1.43}}, "island's_greatest_width_divided_by_its_least": {"r²SCAN+rVV10": 1.15, "PBEsol": 1.15, "RPBE": 1.15, "LDA": 1.15}, "bulk_lattices_ang": {"r²SCAN+rVV10": {"a": 3.935}, "PBEsol": {"a": 3.917}, "RPBE": {"a": 3.991}, "LDA": {"a": 3.902}}, "doubts": ["Some of these results are doubtful; see the notes after them."], "notes_on_the_results": {"doubts": ["Of the (335) face: In r²SCAN+rVV10, spin lowers the thinner slab by 3 meV for each period of step, so that method's values, which are without spin, aren't of its lowest state. The other methods weren't tried with spin.", "Of the (557) face: In r²SCAN+rVV10, spin lowers the thinner slab by 6 meV for each period of step, so that method's values, which are without spin, aren't of its lowest state. The other methods weren't tried with spin.", "Of the (775) face: In r²SCAN+rVV10, spin lowers the thinner slab by 16 meV for each period of step, so that method's values, which are without spin, aren't of its lowest state. The other methods weren't tried with spin.", "Of the (465) face: In r²SCAN+rVV10, spin lowers the thinner slab by 10 meV for each period of step, so that method's values, which are without spin, aren't of its lowest state. The other methods weren't tried with spin."]}, "run_times": ["r²SCAN+rVV10 fit of a bulk lattice, in VASP (1 atoms): 153 s on 16 vCPUs (AMD EPYC).", "PBEsol fit of a bulk lattice, in VASP (1 atoms): 38 s on 16 vCPUs (AMD EPYC).", "RPBE fit of a bulk lattice, in VASP (1 atoms): 43 s on 16 vCPUs (AMD EPYC).", "LDA fit of a bulk lattice, in VASP (1 atoms): 37 s on 16 vCPUs (AMD EPYC).", "PBEsol relaxation of a slab, in VASP, 19 runs (4 to 29 atoms): 54 to 828 s each on 16 vCPUs (AMD EPYC, Intel Xeon).", "r²SCAN+rVV10 single point of a slab, in VASP, 21 runs (4 to 29 atoms): 139 to 1,950 s each on 16 vCPUs (AMD EPYC, Intel Xeon).", "PBEsol single point of a slab, in VASP, 30 runs (4 to 29 atoms): 28 to 1,038 s each on 16 vCPUs (AMD EPYC, Intel Xeon).", "RPBE single point of a slab, in VASP, 14 runs (4 to 29 atoms): 38 to 848 s each on 16 vCPUs (AMD EPYC, Intel Xeon).", "LDA single point of a slab, in VASP, 21 runs (4 to 29 atoms): 36 to 970 s each on 16 vCPUs (AMD EPYC, Intel Xeon).", "PBEsol relaxation of a slab, in VASP, 13 runs (32 to 80 atoms): 413 to 2,610 s each on 32 vCPUs (AMD EPYC).", "r²SCAN+rVV10 single point of a slab, in VASP, 16 runs (32 to 80 atoms): 342 to 15,246 s each on 32 vCPUs (AMD EPYC, Intel Xeon).", "PBEsol single point of a slab, in VASP, 31 runs (32 to 80 atoms): 492 to 6,060 s each on 32 vCPUs (AMD EPYC, Intel Xeon).", "RPBE single point of a slab, in VASP, 10 runs (32 to 80 atoms): 727 to 10,080 s each on 32 vCPUs (AMD EPYC).", "LDA single point of a slab, in VASP, 12 runs (32 to 80 atoms): 535 to 6,463 s each on 32 vCPUs (AMD EPYC, Intel Xeon)."]}